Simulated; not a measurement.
{"formula": "CrGa3", "space_group": "P4_2/mnm", "property": "effective masses", "method": {"name": "r²SCAN without spin–orbit coupling or phonons, as the bare bands' conductivity masses, averaged over each edge's carriers at 300 K", "program": "The DFT code and BoltzTraP2 26.3.1", "known_error": "We have no test on the edges of a gap that may lie between d levels, whose masses depend strongly on the functional."}, "notes": ["A carrier's mass is the harmonic mean over directions.", "The distance to the next band is the least at one k-point, among the states within 0.1 eV of the edge.", "Coordinates of k are in the reciprocal axes of the conventional cell.", "The remaining notes are on the crystal's structure and ground state.", "r²SCAN puts the magnetic metals Cr, Fe and Co too low in energy beside many of their compounds, so one that has been made can seem unstable, most of all where that element is among its competing phases.", "In an intermetallic compound, boride, carbide or silicide of a transition metal, the gap in r²SCAN can be too wide as well as too narrow."], "caution": "Some of these results are doubtful; see the notes after them.", "structure": {"cell": {"a": 6.148, "c": 7.066}, "sites": [["Cr", "4f", 0.1289, 0.1289, 0], ["Ga", "4c", 0, 0.5, 0], ["Ga", "8j", 0.3286, 0.3286, 0.2518]], "relaxed_in": "r²SCAN", "starting_structure": "a calculated one from the Open Quantum Materials Database"}, "values": {"electron_mass_mₑ": 0.54, "electron_masses_by_direction_mₑ": {"in the ab plane": 0.55, "along c": 0.52}, "electron_density_of_states_mass_mₑ": 1.3, "effective_density_of_conduction_states_at_300_K_per_cm3": 3.8e+19, "conduction_bottom_at": "near k = (0.1, 0.1, 0.5)", "distance_to_the_next_conduction_band_eV": 0.0, "hole_mass_mₑ": 0.72, "hole_masses_by_direction_mₑ": {"in the ab plane": 0.6, "along c": 1.2}, "hole_density_of_states_mass_mₑ": 2.2, "effective_density_of_valence_states_at_300_K_per_cm3": 8e+19, "valence_top_at": "near k = (0.3, 0.3, 0.5)", "distance_to_the_next_valence_band_eV": 0.27}, "ground_state": {"method": "r²SCAN", "program": "dft", "energy_above_hull_meV_per_atom": 83, "magnetic_order": "none"}, "notes_on_the_results": {"notes": ["The gap of these bands, 0.23 eV, is well under HSE06's with spin–orbit coupling, 0.55, but HSE06 can overstate the gaps of such compounds, so either may be the nearer.", "The remaining notes are on the crystal's structure and ground state.", "Another structure of this formula, one built by analogy with a form of CrAl₃, in space group I4/mmm, lies 20 meV per atom below the crystal."]}, "run_times": {"this_property": ["r²SCAN single point with band energies, 2 runs (16 atoms, 5×5×5 k-mesh): 21 s (bands at 2 k-points) and 34 s (bands at 30 k-points) on 4 vCPUs (Intel Xeon).", "r²SCAN single point with band energies, 5 runs (16 atoms, 5×5×5 k-mesh): from 14 s (bands at 244 k-points) to 24 s (bands at 320 k-points) on 16 vCPUs (AMD EPYC), summing to 95 s.", "BoltzTraP2, band interpolation and Boltzmann transport (16 atoms, 8 bands, 663 irreducible k-points): 16 s on 4 vCPUs (AMD EPYC).", "Together these used 30 vCPU-minutes."]}}